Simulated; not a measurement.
{"formula": "Hg3PI3", "space_group": "Pm", "property": "orbital make-up of the electronic states", "method": {"name": "r²SCAN+rVV10, with Löwdin's projections of the states", "program": "our DFT code", "known_error": "In our tests on 61 crystals, our DFT code and VASP agreed within 0.05 eV on a centre and 1 point on a share nine times in ten, but another choice of orbitals often changes a share by 10 to 60% of itself, and typically moves a centre by 0.1 eV, or by 0.3 for an early metal's d and 0.7 for a metal's p."}, "notes": ["Our DFT code projects the states on free atoms' orbitals, made orthogonal by Löwdin's method, and our own script averages over energy, so counts and shares are approximate.", "A shell's centre is the mean energy of the middle 80% of its filled states, over all its element's atoms, and its marks are the means around their 10% and 90% points. Its count includes its share of the bonds, so a formally empty shell has one too.", "Energies are from the valence-band top, and states are counted down to −17 eV. A shell may have gaps between its marks, so its centre is a mean and needn't be a level. Weight in a distant band can pull a mark far out, and the centre too.", "The shares of the highest filled and the lowest empty state are means over any states that are degenerate with them. Those within 0.3 eV can differ, since a flatter band nearby can outweigh that state.", "These states are calculated without spin–orbit coupling, which would split Hg 5d and I 5p.", "The remaining notes are on the crystal's structure and ground state.", "The gap in r²SCAN+rVV10 is typically 20 to 30% too narrow, by our tests.", "With spin–orbit coupling a gap in r²SCAN+rVV10 is usually too narrow, so it needn't be nearer the real one than the gap without."], "caution": "Some of these results are doubtful; see the notes after them.", "values": {"filled_shells": {"Hg 5d": {"electrons_per_atom": 9.9, "centre_eV": -6.37, "lower_mark_eV": -7.1, "upper_mark_eV": -5.6}, "P 3p": {"electrons_per_atom": 4.1, "centre_eV": -2.65, "lower_mark_eV": null, "upper_mark_eV": -0.4}, "I 5p": {"electrons_per_atom": 5.5, "centre_eV": -1.6, "lower_mark_eV": -4.2, "upper_mark_eV": -0.5}}, "shares_within_0.3_eV_of_the_valence_band_top_percent": {"I 5p": 60, "P 3p": 27, "Hg 5d": 7, "the rest": 7}, "shares_within_0.3_eV_of_the_conduction_band_bottom_percent": {"I 5p": 16, "P 3p": 4, "Hg 5d": 4, "the rest": 76}, "shares_of_the_highest_filled_state_percent": {"P 3p": 50, "I 5p": 38, "Hg 5d": 9, "the rest": 3}, "shares_of_the_lowest_empty_state_percent": {"I 5p": 12, "Hg 5d": 4, "P 3p": 2, "the rest": 82}}, "structure": {"cell": {"a": 7.391, "b": 4.534, "c": 7.206, "beta": 79.58}, "sites": [["Hg", "1a", 0, 0, 0], ["Hg", "1a", 0.5176, 0, 0.8834], ["Hg", "1b", 0.2249, 0.5, 0.6028], ["P", "1a", 0.2489, 0, 0.7306], ["I", "1a", 0.6607, 0, 0.221], ["I", "1b", 0.1922, 0.5, 0.2073], ["I", "1b", 0.7623, 0.5, 0.6959]], "relaxed_in": "r²SCAN+rVV10", "starting_structure": "a calculated one, made by putting other elements into a structure from the Materials Project or the Crystallography Open Database and relaxing it with the learned potential PET-OMat"}, "ground_state": {"method": "r²SCAN+rVV10", "program": "our DFT code", "energy_above_hull_meV_per_atom": 47, "magnetic_order": "none"}, "notes_on_the_results": {"notes": ["Part of P 3p lies far down, among the s bands, which pull its lower mark down to −7.2 eV, so that isn't given as a value.", "The rest of the states lies in shells that aren't named, such as most elements' outer s, or in no orbital, as between the atoms. At the conduction-band bottom it is so large that the named shells are a poor description. Most metals' empty p shells aren't projected on, so their neighbours' counts and shares take in part of that weight.", "The remaining notes are on the crystal's structure and ground state.", "The crystal's relaxation moved far from the starting structure."]}, "run_times": {"this_property": ["Our DFT code, r²SCAN+rVV10 single point with density of states (7 atoms, 96 k-points, 768-point k-mesh for the density of states): 68 s on 16 vCPUs (Intel Xeon)."]}}